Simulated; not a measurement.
{"material": "amorphous Be₀.₇B₀.₃O₀.₈₄N₀.₂₁ on GaN", "family": "amorphous insulators on GaN and silicon carbide", "design": {"channel": "GaN", "host": "Be", "guest": "B", "share": 0.3, "nitrogen": 0.2}, "what": "one periodic stack of amorphous Be₀.₇B₀.₃O₀.₈₄N₀.₂₁ and GaN(0001), with two interfaces", "formula": "Be54Ga120B23H18N137O72", "method": "Quenched from the melt with the learned potential PET-MAD, and partly relaxed in r²SCAN with the channel's inner planes held. The barriers use this stack's line-up, HSE06 edges for the channel, and dielectric-dependent PBE0 edges for the vibrating glass. The channel is two mirrored halves, whose backs are capped with hydrogen and face each other across a gap.", "check_against_measurements": {"summary": "Barriers for holes were compared with 18 photoemission values from three groups, mostly of simple oxides on GaN. A change of insulator within one group's values was 0.63 eV off, against 1.03 eV for predicting no change, but among the metal oxides alone it was hardly better than predicting no change. Barriers for electrons failed the same check (1.6 eV off, no better than no change), and oxynitrides, the interface's own dipole and the other properties are unchecked.", "properties": {"barrier for holes": {"bar": "missed, with an error in a change of 0.63 eV, where 0.5 was allowed and predicting no change gives 1.03", "least_change_taken_as_resolved": "0.65 eV"}}, "failed": {"barrier for electrons": "an error in a change of 1.63 eV, against a bar of 0.50 and 1.60 for predicting no change"}}, "known_limit": "Against 12 measured cases on GaN and SiC, ten of this method's conduction edges were within about 0.8 eV, as often high as low. MgO's was about 3 eV too low, and that of an oxide of Al and Ti 1.5 eV too high. So a change in the barrier for electrons between insulators was no better than predicting none.", "caveats": ["By our own rule, a cell is partly crystallised if its cations' strongest Bragg peak is over half a perfect crystal's. Glassy ones have 0.15 to 0.4 of it, and some lie between.", "The hybrid's gaps of these glasses can miss those of real films by about 2 eV either way. Silica's is 9.9 eV against a measured 8.9 (Afanas'ev and Stesmans, 2000), and MgO's barriers on GaN are 2.3 eV for holes and 0.1 for electrons, against a measured 1.2 and 2.8 (Supardan and colleagues, 2019)."], "quench_ps": 14.1, "partly_crystallised": false, "strongest_bragg_peak_of_the_cations": 0.205, "barriers_ev": {"electrons": 3.121, "holes": 1.197}, "r2scan_gap_at_one_k_point_ev": 0.595, "largest_force_left_ev_angstrom": 0.068, "structure_from_learned_potential": {"lattice_angstrom": [[9.567, 5.524, 0.0], [-9.567, 5.524, 0.0], [0.0, 0.0, 46.179]], "sites_fractional": [["Ga", 0.0011, 0.5067, 0.6066], ["Ga", 0.1742, 0.8445, 0.6088], ["Ga", 0.0035, 0.0027, 0.6046], ["Ga", 0.174, 0.3356, 0.6078], ["Ga", 0.3267, 0.6727, 0.6111], ["Ga", 0.3389, 0.1701, 0.6055], ["Ga", 0.498, 0.4996, 0.6053], ["Ga", 0.6585, 0.8322, 0.6074], ["Ga", 0.5029, 0.0113, 0.6096], ["Ga", 0.675, 0.3401, 0.6089], ["Ga", 0.8302, 0.6685, 0.6088], ["Ga", 0.8374, 0.1685, 0.6068], ["N", 0.1663, 0.6734, 0.5937], ["N", 0.3405, 0.0065, 0.5923], ["N", 0.1733, 0.1718, 0.5922], ["N", 0.3346, 0.5095, 0.5947], ["N", 0.4948, 0.8395, 0.5959], ["N", 0.5061, 0.3374, 0.5935], ["N", 0.6636, 0.6695, 0.5929], ["N", 0.83, 0.9973, 0.5941], ["N", 0.6705, 0.1715, 0.5938], ["N", 0.8344, 0.505, 0.5933], ["N", 0.0001, 0.8327, 0.5942], ["N", 0.0058, 0.3372, 0.5947], ["Ga", 0.1671, 0.668, 0.5518], ["Ga", 0.3344, 0.0002, 0.5509], ["Ga", 0.1682, 0.1679, 0.5505], ["Ga", 0.3332, 0.5021, 0.5518], ["Ga", 0.4982, 0.8342, 0.5524], ["Ga", 0.5014, 0.3336, 0.5512], ["Ga", 0.667, 0.6673, 0.5511], ["Ga", 0.8323, 0.9993, 0.5512], ["Ga", 0.6663, 0.1671, 0.5517], ["Ga", 0.8331, 0.5005, 0.5514], ["Ga", 0.0002, 0.832, 0.5517], ["Ga", 0.0011, 0.334, 0.5517], ["N", 0.0, 0.5, 0.5375], ["N", 0.1667, 0.8333, 0.5375], ["N", 0.0, 0.0, 0.5375], ["N", 0.1667, 0.3333, 0.5375], ["N", 0.3333, 0.6667, 0.5375], ["N", 0.3333, 0.1667, 0.5375], ["N", 0.5, 0.5, 0.5375], ["N", 0.6667, 0.8333, 0.5375], ["N", 0.5, 0.0, 0.5375], ["N", 0.6667, 0.3333, 0.5375], ["N", 0.8333, 0.6667, 0.5375], ["N", 0.8333, 0.1667, 0.5375], ["Ga", 0.0, 0.5, 0.4951], ["Ga", 0.1667, 0.8333, 0.4951], ["Ga", 0.0, 0.0, 0.4951], ["Ga", 0.1667, 0.3333, 0.4951], ["Ga", 0.3333, 0.6667, 0.4951], ["Ga", 0.3333, 0.1667, 0.4951], ["Ga", 0.5, 0.5, 0.4951], ["Ga", 0.6667, 0.8333, 0.4951], ["Ga", 0.5, 0.0, 0.4951], ["Ga", 0.6667, 0.3333, 0.4951], ["Ga", 0.8333, 0.6667, 0.4951], ["Ga", 0.8333, 0.1667, 0.4951], ["N", 0.1667, 0.6667, 0.4812], ["N", 0.3333, 1.0, 0.4812], ["N", 0.1667, 0.1667, 0.4812], ["N", 0.3333, 0.5, 0.4812], ["N", 0.5, 0.8333, 0.4812], ["N", 0.5, 0.3333, 0.4812], ["N", 0.6667, 0.6667, 0.4812], ["N", 0.8333, 1.0, 0.4812], ["N", 0.6667, 0.1667, 0.4812], ["N", 0.8333, 0.5, 0.4812], ["N", 0.0, 0.8333, 0.4812], ["N", 1.0, 0.3333, 0.4812], ["Ga", 0.1667, 0.6667, 0.4389], ["Ga", 0.3333, 1.0, 0.4389], ["Ga", 0.1667, 0.1667, 0.4389], ["Ga", 0.3333, 0.5, 0.4389], ["Ga", 0.5, 0.8333, 0.4389], ["Ga", 0.5, 0.3333, 0.4389], ["Ga", 0.6667, 0.6667, 0.4389], ["Ga", 0.8333, 1.0, 0.4389], ["Ga", 0.6667, 0.1667, 0.4389], ["Ga", 0.8333, 0.5, 0.4389], ["Ga", 0.0, 0.8333, 0.4389], ["Ga", 1.0, 0.3333, 0.4389], ["N", 0.0, 0.5, 0.425], ["N", 0.1667, 0.8333, 0.425], ["N", 0.0, 0.0, 0.425], ["N", 0.1667, 0.3333, 0.425], ["N", 0.3333, 0.6667, 0.425], ["N", 0.3333, 0.1667, 0.425], ["N", 0.5, 0.5, 0.425], ["N", 0.6667, 0.8333, 0.425], ["N", 0.5, 0.0, 0.425], ["N", 0.6667, 0.3333, 0.425], ["N", 0.8333, 0.6667, 0.425], ["N", 0.8333, 0.1667, 0.425], ["Ga", 0.0, 0.5, 0.3826], ["Ga", 0.1667, 0.8333, 0.3826], ["Ga", 0.0, 0.0, 0.3826], ["Ga", 0.1667, 0.3333, 0.3826], ["Ga", 0.3333, 0.6667, 0.3826], ["Ga", 0.3333, 0.1667, 0.3826], ["Ga", 0.5, 0.5, 0.3826], ["Ga", 0.6667, 0.8333, 0.3826], ["Ga", 0.5, 0.0, 0.3826], ["Ga", 0.6667, 0.3333, 0.3826], ["Ga", 0.8333, 0.6667, 0.3826], ["Ga", 0.8333, 0.1667, 0.3826], ["N", 0.1667, 0.6667, 0.3688], ["N", 0.3333, 1.0, 0.3688], ["N", 0.1667, 0.1667, 0.3688], ["N", 0.3333, 0.5, 0.3688], ["N", 0.5, 0.8333, 0.3688], ["N", 0.5, 0.3333, 0.3688], ["N", 0.6667, 0.6667, 0.3688], ["N", 0.8333, 1.0, 0.3688], ["N", 0.6667, 0.1667, 0.3688], ["N", 0.8333, 0.5, 0.3688], ["N", 0.0, 0.8333, 0.3688], ["N", 1.0, 0.3333, 0.3688], ["H", 0.3333, 1.0, 0.3467], ["H", 0.1667, 0.1667, 0.3467], ["H", 0.3333, 0.5, 0.3467], ["H", 0.5, 0.8333, 0.3467], ["H", 0.6667, 0.6667, 0.3467], ["H", 0.6667, 0.1667, 0.3467], ["H", 0.8333, 0.5, 0.3467], ["H", 0.0, 0.8333, 0.3467], ["H", 1.0, 0.3333, 0.3467], ["Ga", 0.9927, 0.5013, 0.0005], ["Ga", 0.1584, 0.8302, 0.0024], ["Ga", 0.0005, 0.9997, 0.0009], ["Ga", 0.1689, 0.3337, 0.0005], ["Ga", 0.3293, 0.6607, 0.9997], ["Ga", 0.3351, 0.1603, 0.0036], ["Ga", 0.5211, 0.5095, 0.9988], ["Ga", 0.6714, 0.8352, 0.0033], ["Ga", 0.4887, 0.9828, 0.9994], ["Ga", 0.6594, 0.325, 0.0003], ["Ga", 0.8107, 0.655, 0.999], ["Ga", 0.8318, 0.1636, 0.0006], ["N", 0.164, 0.6639, 0.0132], ["N", 0.3279, 0.9926, 0.0169], ["N", 0.1702, 0.1682, 0.0141], ["N", 0.3404, 0.4983, 0.0119], ["N", 0.4974, 0.8241, 0.014], ["N", 0.498, 0.3328, 0.0139], ["N", 0.6647, 0.6716, 0.0182], ["N", 0.8365, 0.0041, 0.0159], ["N", 0.6591, 0.1568, 0.0122], ["N", 0.8237, 0.4938, 0.0142], ["N", 0.9867, 0.823, 0.013], ["N", 0.9995, 0.3352, 0.0126], ["Ga", 0.1668, 0.6666, 0.0563], ["Ga", 0.3332, 0.999, 0.0577], ["Ga", 0.1671, 0.1668, 0.0566], ["Ga", 0.3358, 0.5004, 0.0554], ["Ga", 0.4998, 0.8322, 0.0564], ["Ga", 0.5002, 0.3343, 0.0564], ["Ga", 0.6668, 0.6671, 0.0583], ["Ga", 0.8338, 0.0004, 0.0572], ["Ga", 0.6652, 0.165, 0.0557], ["Ga", 0.8318, 0.4998, 0.0563], ["Ga", 0.997, 0.8313, 0.0559], ["Ga", 0.9997, 0.3336, 0.056], ["N", 0.0, 0.5, 0.0701], ["N", 0.1667, 0.8333, 0.0701], ["N", 0.0, 0.0, 0.0701], ["N", 0.1667, 0.3333, 0.0701], ["N", 0.3333, 0.6667, 0.0701], ["N", 0.3333, 0.1667, 0.0701], ["N", 0.5, 0.5, 0.0701], ["N", 0.6667, 0.8333, 0.0701], ["N", 0.5, 0.0, 0.0701], ["N", 0.6667, 0.3333, 0.0701], ["N", 0.8333, 0.6667, 0.0701], ["N", 0.8333, 0.1667, 0.0701], ["Ga", 0.0, 0.5, 0.1125], ["Ga", 0.1667, 0.8333, 0.1125], ["Ga", 0.0, 0.0, 0.1125], ["Ga", 0.1667, 0.3333, 0.1125], ["Ga", 0.3333, 0.6667, 0.1125], ["Ga", 0.3333, 0.1667, 0.1125], ["Ga", 0.5, 0.5, 0.1125], ["Ga", 0.6667, 0.8333, 0.1125], ["Ga", 0.5, 0.0, 0.1125], ["Ga", 0.6667, 0.3333, 0.1125], ["Ga", 0.8333, 0.6667, 0.1125], ["Ga", 0.8333, 0.1667, 0.1125], ["N", 0.1667, 0.6667, 0.1263], ["N", 0.3333, 1.0, 0.1263], ["N", 0.1667, 0.1667, 0.1263], ["N", 0.3333, 0.5, 0.1263], ["N", 0.5, 0.8333, 0.1263], ["N", 0.5, 0.3333, 0.1263], ["N", 0.6667, 0.6667, 0.1263], ["N", 0.8333, 1.0, 0.1263], ["N", 0.6667, 0.1667, 0.1263], ["N", 0.8333, 0.5, 0.1263], ["N", 0.0, 0.8333, 0.1263], ["N", 1.0, 0.3333, 0.1263], ["Ga", 0.1667, 0.6667, 0.1687], ["Ga", 0.3333, 1.0, 0.1687], ["Ga", 0.1667, 0.1667, 0.1687], ["Ga", 0.3333, 0.5, 0.1687], ["Ga", 0.5, 0.8333, 0.1687], ["Ga", 0.5, 0.3333, 0.1687], ["Ga", 0.6667, 0.6667, 0.1687], ["Ga", 0.8333, 1.0, 0.1687], ["Ga", 0.6667, 0.1667, 0.1687], ["Ga", 0.8333, 0.5, 0.1687], ["Ga", 0.0, 0.8333, 0.1687], ["Ga", 1.0, 0.3333, 0.1687], ["N", 0.0, 0.5, 0.1826], ["N", 0.1667, 0.8333, 0.1826], ["N", 0.0, 0.0, 0.1826], ["N", 0.1667, 0.3333, 0.1826], ["N", 0.3333, 0.6667, 0.1826], ["N", 0.3333, 0.1667, 0.1826], ["N", 0.5, 0.5, 0.1826], ["N", 0.6667, 0.8333, 0.1826], ["N", 0.5, 0.0, 0.1826], ["N", 0.6667, 0.3333, 0.1826], ["N", 0.8333, 0.6667, 0.1826], ["N", 0.8333, 0.1667, 0.1826], ["Ga", 0.0, 0.5, 0.225], ["Ga", 0.1667, 0.8333, 0.225], ["Ga", 0.0, 0.0, 0.225], ["Ga", 0.1667, 0.3333, 0.225], ["Ga", 0.3333, 0.6667, 0.225], ["Ga", 0.3333, 0.1667, 0.225], ["Ga", 0.5, 0.5, 0.225], ["Ga", 0.6667, 0.8333, 0.225], ["Ga", 0.5, 0.0, 0.225], ["Ga", 0.6667, 0.3333, 0.225], ["Ga", 0.8333, 0.6667, 0.225], ["Ga", 0.8333, 0.1667, 0.225], ["N", 0.1667, 0.6667, 0.2388], ["N", 0.3333, 1.0, 0.2388], ["N", 0.1667, 0.1667, 0.2388], ["N", 0.3333, 0.5, 0.2388], ["N", 0.5, 0.8333, 0.2388], ["N", 0.5, 0.3333, 0.2388], ["N", 0.6667, 0.6667, 0.2388], ["N", 0.8333, 1.0, 0.2388], ["N", 0.6667, 0.1667, 0.2388], ["N", 0.8333, 0.5, 0.2388], ["N", 0.0, 0.8333, 0.2388], ["N", 1.0, 0.3333, 0.2388], ["H", 0.3333, 1.0, 0.2609], ["H", 0.1667, 0.1667, 0.2609], ["H", 0.3333, 0.5, 0.2609], ["H", 0.5, 0.8333, 0.2609], ["H", 0.6667, 0.6667, 0.2609], ["H", 0.6667, 0.1667, 0.2609], ["H", 0.8333, 0.5, 0.2609], ["H", 0.0, 0.8333, 0.2609], ["H", 1.0, 0.3333, 0.2609], ["Be", 0.1148, 0.3025, 0.6717], ["O", 0.5536, 0.2541, 0.8256], ["O", 0.7282, 0.0509, 0.7528], ["O", 0.2701, 0.9776, 0.7758], ["B", 0.2081, 0.4763, 0.9443], ["N", 0.8745, 0.9571, 0.7316], ["O", 0.9714, 0.7364, 0.8579], ["O", 0.7536, 0.5476, 0.7451], ["Be", 0.7801, 0.2804, 0.714], ["Be", 0.4951, 0.377, 0.8965], ["O", 0.7011, 0.6542, 0.7837], ["O", 0.3836, 0.8453, 0.7484], ["Be", 0.8549, 0.689, 0.7818], ["B", 0.0176, 0.4002, 0.7047], ["Be", 0.2848, 0.269, 0.7223], ["Be", 0.1326, 0.5635, 0.6647], ["Be", 0.1213, 0.8396, 0.7628], ["O", 0.1596, 0.3467, 0.9583], ["N", 0.7976, 0.316, 0.7495], ["Be", 0.3915, 0.9782, 0.7587], ["O", 0.699, 0.1148, 0.9126], ["B", 0.0372, 0.6323, 0.7936], ["O", 0.2743, 0.6738, 0.6501], ["Be", 0.0452, 0.0157, 0.8984], ["N", 0.6881, 0.3394, 0.6515], ["O", 0.6481, 0.6541, 0.866], ["Be", 0.8592, 0.4322, 0.664], ["Be", 0.564, 0.5693, 0.8022], ["N", 0.6653, 0.5792, 0.966], ["Be", 0.0118, 0.1138, 0.7196], ["N", 0.0888, 0.8522, 0.7276], ["O", 0.1212, 0.4397, 0.6845], ["Be", 0.5147, 0.1976, 0.6613], ["Be", 0.7966, 0.4782, 0.8884], ["O", 0.6367, 0.7121, 0.9153], ["N", 0.54, 0.5661, 0.7389], ["Be", 0.5033, 0.4411, 0.7109], ["O", 0.9327, 0.8984, 0.6821], ["O", 0.1714, 0.8938, 0.9629], ["O", 0.2271, 0.0112, 0.8238], ["O", 0.3735, 0.1158, 0.9647], ["Be", 0.0187, 0.4255, 0.8999], ["O", 0.4973, 0.1493, 0.6978], ["N", 0.0105, 0.0303, 0.9609], ["B", 0.3094, 0.7203, 0.8858], ["B", 0.2628, 0.0288, 0.6593], ["N", 0.7765, 0.6473, 0.6485], ["Be", 0.3966, 0.5341, 0.7585], ["O", 0.5969, 0.7709, 0.6466], ["O", 0.919, 0.6644, 0.6964], ["Be", 0.3923, 0.3053, 0.7649], ["O", 0.8125, 0.5076, 0.9235], ["O", 0.6128, 0.8182, 0.7375], ["Be", 0.3419, 0.7683, 0.9422], ["O", 0.2109, 0.4746, 0.8152], ["B", 0.9805, 0.8496, 0.8681], ["Be", 0.5227, 0.6283, 0.8906], ["Be", 0.6965, 0.4748, 0.9478], ["O", 0.2799, 0.5747, 0.7504], ["Be", 0.3105, 0.1274, 0.9016], ["Be", 0.0375, 0.6424, 0.8563], ["B", 0.6353, 0.5445, 0.7606], ["B", 0.9303, 0.3199, 0.7539], ["O", 0.9008, 0.8564, 0.891], ["Be", 0.8158, 0.2029, 0.9339], ["O", 0.9932, 0.5132, 0.6467], ["O", 0.3454, 0.211, 0.7934], ["Be", 0.5846, 0.2749, 0.8579], ["O", 0.7449, 0.9397, 0.6863], ["O", 0.7163, 0.8502, 0.964], ["Be", 0.5018, 0.3353, 0.8089], ["O", 0.8377, 0.1331, 0.9606], ["Be", 0.0622, 0.3906, 0.8086], ["O", 0.2201, 0.3444, 0.6468], ["N", 0.0201, 0.1415, 0.9102], ["O", 0.3244, 0.1382, 0.8684], ["Be", 0.1614, 0.0057, 0.7134], ["B", 0.2192, 0.0531, 0.851], ["O", 0.968, 0.5438, 0.9626], ["Be", 0.5965, 0.8563, 0.6733], ["O", 0.6389, 0.4725, 0.6948], ["N", 0.9422, 0.4883, 0.8747], ["Be", 0.4863, 0.8475, 0.726], ["Be", 0.1905, 0.4176, 0.7445], ["O", 0.369, 0.1615, 0.6459], ["O", 0.356, 0.3759, 0.6958], ["O", 0.0442, 0.0438, 0.6423], ["O", 0.5199, 0.1188, 0.7487], ["N", 0.0014, 0.1503, 0.6853], ["O", 0.8987, 0.4049, 0.6965], ["O", 0.5453, 0.4187, 0.7777], ["O", 0.1304, 0.6959, 0.7712], ["Be", 0.3063, 0.5006, 0.8947], ["O", 0.2206, 0.7144, 0.864], ["Be", 0.8939, 0.7433, 0.6706], ["B", 0.3336, 0.59, 0.8069], ["B", 0.667, 0.1298, 0.8868], ["Be", 0.0617, 0.1797, 0.9439], ["Be", 0.7067, 0.1926, 0.657], ["B", 0.8204, 0.8856, 0.7016], ["O", 0.2915, 0.3623, 0.7526], ["O", 0.9277, 0.3532, 0.8286], ["O", 0.4347, 0.5749, 0.7923], ["O", 0.3143, 0.7792, 0.9112], ["O", 0.4292, 0.2625, 0.7332], ["N", 0.0313, 0.3471, 0.732], ["B", 0.6219, 0.7024, 0.728], ["Be", 0.2379, 0.7018, 0.8311], ["O", 0.6893, 0.1509, 0.7993], ["O", 0.7266, 0.7317, 0.7082], ["O", 0.1515, 0.7102, 0.6932], ["N", 0.6354, 0.4261, 0.8752], ["Be", 0.6148, 0.1592, 0.8261], ["O", 0.179, 0.4737, 0.9151], ["Be", 0.8398, 0.2528, 0.8038], ["N", 0.2189, 0.894, 0.6476], ["O", 0.8242, 0.1663, 0.6464], ["B", 0.9015, 0.474, 0.9387], ["O", 0.7203, 0.1535, 0.693], ["Be", 0.5527, 0.0427, 0.6875], ["Be", 0.8465, 0.9929, 0.9568], ["O", 0.1495, 0.1244, 0.7293], ["O", 0.4186, 0.4612, 0.8973], ["Be", 0.8136, 0.4634, 0.7603], ["O", 0.6377, 0.3217, 0.9596], ["O", 0.9165, 0.3642, 0.9283], ["Be", 0.11, 0.9782, 0.9463], ["B", 0.4838, 0.1792, 0.7258], ["B", 0.0004, 0.0372, 0.669], ["O", 0.2296, 0.0541, 0.6853], ["Be", 0.7443, 0.748, 0.8914], ["B", 0.7471, 0.9535, 0.7419], ["B", 0.3182, 0.9689, 0.9609], ["O", 0.5089, 0.4916, 0.6473], ["N", 0.3993, 0.9045, 0.9634], ["Be", 0.2654, 0.7001, 0.7578], ["N", 0.9991, 0.3079, 0.8739], ["Be", 0.2435, 0.786, 0.6654], ["O", 0.3571, 0.7199, 0.8128], ["O", 0.4456, 0.2466, 0.9162], ["Be", 0.3612, 0.3963, 0.6629], ["O", 0.8949, 0.5633, 0.7877], ["N", 0.6308, 0.1525, 0.8617], ["Be", 0.6317, 0.652, 0.6498], ["O", 0.9665, 0.3043, 0.7823], ["O", 0.5461, 0.0672, 0.6512], ["O", 0.1721, 0.0229, 0.9162], ["B", 0.282, 0.0707, 0.7975], ["O", 0.4946, 0.8816, 0.6936], ["B", 0.0598, 0.7443, 0.7062], ["Be", 0.6704, 0.7114, 0.9472], ["B", 0.0068, 0.2152, 0.8897], ["Be", 0.9717, 0.8877, 0.745], ["Be", 0.4939, 0.2271, 0.9453], ["Be", 0.6651, 0.4783, 0.6613], ["Be", 0.766, 0.5898, 0.7112], ["B", 0.6156, 0.5216, 0.8561], ["O", 0.3861, 0.6502, 0.8817], ["Be", 0.6763, 0.1532, 0.7637], ["O", 0.287, 0.6073, 0.9579], ["O", 0.0825, 0.9919, 0.8632], ["O", 0.5499, 0.4815, 0.8299], ["O", 0.9795, 0.8315, 0.7755], ["B", 0.9455, 0.3803, 0.8578], ["O", 0.0828, 0.6429, 0.8212], ["Be", 0.832, 0.1061, 0.6779]]}, "structure_after_r2scan": {"lattice_angstrom": [[9.567, 5.524, 0.0], [-9.567, 5.524, 0.0], [0.0, 0.0, 46.179]], "sites_fractional": [["Ga", 0.0021, 0.5054, 0.6064], ["Ga", 0.1748, 0.843, 0.6085], ["Ga", 0.004, 0.0014, 0.6045], ["Ga", 0.1744, 0.3343, 0.6074], ["Ga", 0.3272, 0.6712, 0.6108], ["Ga", 0.3388, 0.1681, 0.6056], ["Ga", 0.4984, 0.4982, 0.6053], ["Ga", 0.6585, 0.8297, 0.6073], ["Ga", 0.5038, 0.0098, 0.6094], ["Ga", 0.6754, 0.3382, 0.6086], ["Ga", 0.8306, 0.6664, 0.6087], ["Ga", 0.8382, 0.1673, 0.6064], ["N", 0.167, 0.6721, 0.5934], ["N", 0.3415, 0.0057, 0.5921], ["N", 0.1735, 0.1705, 0.592], ["N", 0.3353, 0.5081, 0.5944], ["N", 0.4954, 0.8381, 0.5956], ["N", 0.5059, 0.3358, 0.5934], ["N", 0.6639, 0.6678, 0.5928], ["N", 0.8306, 0.9956, 0.594], ["N", 0.6713, 0.1701, 0.5935], ["N", 0.8351, 0.5033, 0.5931], ["N", 0.0006, 0.8316, 0.5939], ["N", 0.0067, 0.3362, 0.5943], ["Ga", 0.1672, 0.668, 0.5517], ["Ga", 0.3346, 0.0002, 0.5509], ["Ga", 0.1683, 0.1678, 0.5506], ["Ga", 0.3334, 0.5021, 0.5519], ["Ga", 0.4982, 0.8341, 0.5525], ["Ga", 0.5013, 0.3333, 0.5513], ["Ga", 0.667, 0.6671, 0.5511], ["Ga", 0.8323, 0.9989, 0.5514], ["Ga", 0.6662, 0.1669, 0.5516], ["Ga", 0.8332, 0.5004, 0.5514], ["Ga", 0.0001, 0.8317, 0.5518], ["Ga", 0.0013, 0.334, 0.5517], ["N", 0.0, 0.5, 0.5375], ["N", 0.1667, 0.8333, 0.5375], ["N", 0.0, 0.0, 0.5375], ["N", 0.1667, 0.3333, 0.5375], ["N", 0.3333, 0.6667, 0.5375], ["N", 0.3333, 0.1667, 0.5375], ["N", 0.5, 0.5, 0.5375], ["N", 0.6667, 0.8333, 0.5375], ["N", 0.5, 0.0, 0.5375], ["N", 0.6667, 0.3333, 0.5375], ["N", 0.8333, 0.6667, 0.5375], ["N", 0.8333, 0.1667, 0.5375], ["Ga", 0.0, 0.5, 0.4951], ["Ga", 0.1667, 0.8333, 0.4951], ["Ga", 0.0, 0.0, 0.4951], ["Ga", 0.1667, 0.3333, 0.4951], ["Ga", 0.3333, 0.6667, 0.4951], ["Ga", 0.3333, 0.1667, 0.4951], ["Ga", 0.5, 0.5, 0.4951], ["Ga", 0.6667, 0.8333, 0.4951], ["Ga", 0.5, 0.0, 0.4951], ["Ga", 0.6667, 0.3333, 0.4951], ["Ga", 0.8333, 0.6667, 0.4951], ["Ga", 0.8333, 0.1667, 0.4951], ["N", 0.1667, 0.6667, 0.4812], ["N", 0.3333, 1.0, 0.4812], ["N", 0.1667, 0.1667, 0.4812], ["N", 0.3333, 0.5, 0.4812], ["N", 0.5, 0.8333, 0.4812], ["N", 0.5, 0.3333, 0.4812], ["N", 0.6667, 0.6667, 0.4812], ["N", 0.8333, 1.0, 0.4812], ["N", 0.6667, 0.1667, 0.4812], ["N", 0.8333, 0.5, 0.4812], ["N", 0.0, 0.8333, 0.4812], ["N", 1.0, 0.3333, 0.4812], ["Ga", 0.1667, 0.6667, 0.4389], ["Ga", 0.3333, 1.0, 0.4389], ["Ga", 0.1667, 0.1667, 0.4389], ["Ga", 0.3333, 0.5, 0.4389], ["Ga", 0.5, 0.8333, 0.4389], ["Ga", 0.5, 0.3333, 0.4389], ["Ga", 0.6667, 0.6667, 0.4389], ["Ga", 0.8333, 1.0, 0.4389], ["Ga", 0.6667, 0.1667, 0.4389], ["Ga", 0.8333, 0.5, 0.4389], ["Ga", 0.0, 0.8333, 0.4389], ["Ga", 1.0, 0.3333, 0.4389], ["N", 0.0, 0.5, 0.425], ["N", 0.1667, 0.8333, 0.425], ["N", 0.0, 0.0, 0.425], ["N", 0.1667, 0.3333, 0.425], ["N", 0.3333, 0.6667, 0.425], ["N", 0.3333, 0.1667, 0.425], ["N", 0.5, 0.5, 0.425], ["N", 0.6667, 0.8333, 0.425], ["N", 0.5, 0.0, 0.425], ["N", 0.6667, 0.3333, 0.425], ["N", 0.8333, 0.6667, 0.425], ["N", 0.8333, 0.1667, 0.425], ["Ga", 0.0, 0.5, 0.3826], ["Ga", 0.1667, 0.8333, 0.3826], ["Ga", 0.0, 0.0, 0.3826], ["Ga", 0.1667, 0.3333, 0.3826], ["Ga", 0.3333, 0.6667, 0.3826], ["Ga", 0.3333, 0.1667, 0.3826], ["Ga", 0.5, 0.5, 0.3826], ["Ga", 0.6667, 0.8333, 0.3826], ["Ga", 0.5, 0.0, 0.3826], ["Ga", 0.6667, 0.3333, 0.3826], ["Ga", 0.8333, 0.6667, 0.3826], ["Ga", 0.8333, 0.1667, 0.3826], ["N", 0.1667, 0.6667, 0.3688], ["N", 0.3333, 1.0, 0.3688], ["N", 0.1667, 0.1667, 0.3688], ["N", 0.3333, 0.5, 0.3688], ["N", 0.5, 0.8333, 0.3688], ["N", 0.5, 0.3333, 0.3688], ["N", 0.6667, 0.6667, 0.3688], ["N", 0.8333, 1.0, 0.3688], ["N", 0.6667, 0.1667, 0.3688], ["N", 0.8333, 0.5, 0.3688], ["N", 0.0, 0.8333, 0.3688], ["N", 1.0, 0.3333, 0.3688], ["H", 0.3333, 1.0, 0.3467], ["H", 0.1667, 0.1667, 0.3467], ["H", 0.3333, 0.5, 0.3467], ["H", 0.5, 0.8333, 0.3467], ["H", 0.6667, 0.6667, 0.3467], ["H", 0.6667, 0.1667, 0.3467], ["H", 0.8333, 0.5, 0.3467], ["H", 0.0, 0.8333, 0.3467], ["H", 1.0, 0.3333, 0.3467], ["Ga", 0.9929, 0.5006, 0.0001], ["Ga", 0.1588, 0.83, 0.002], ["Ga", 0.0018, 0.0003, 0.0003], ["Ga", 0.1698, 0.3339, 0.0002], ["Ga", 0.33, 0.6603, 0.9994], ["Ga", 0.3359, 0.1603, 0.0032], ["Ga", 0.5225, 0.5093, 0.9983], ["Ga", 0.6725, 0.8353, 0.0027], ["Ga", 0.4899, 0.983, 0.9988], ["Ga", 0.6603, 0.3245, 0.9999], ["Ga", 0.8109, 0.6541, 0.9986], ["Ga", 0.8325, 0.1634, 1.0], ["N", 0.1644, 0.6637, 0.013], ["N", 0.3289, 0.9926, 0.0167], ["N", 0.1712, 0.1685, 0.0139], ["N", 0.3413, 0.4983, 0.0118], ["N", 0.4981, 0.8241, 0.0138], ["N", 0.4992, 0.3326, 0.0137], ["N", 0.6657, 0.6717, 0.0179], ["N", 0.8373, 0.004, 0.0156], ["N", 0.6603, 0.1568, 0.0121], ["N", 0.8243, 0.4937, 0.014], ["N", 0.9874, 0.8232, 0.0128], ["N", 0.0003, 0.3349, 0.0125], ["Ga", 0.1668, 0.6665, 0.0561], ["Ga", 0.3333, 0.999, 0.0575], ["Ga", 0.1672, 0.1669, 0.0564], ["Ga", 0.336, 0.5003, 0.0553], ["Ga", 0.4999, 0.8322, 0.0561], ["Ga", 0.5003, 0.3343, 0.0562], ["Ga", 0.6668, 0.6673, 0.0581], ["Ga", 0.8339, 0.0005, 0.0569], ["Ga", 0.6654, 0.165, 0.0555], ["Ga", 0.8318, 0.4998, 0.0561], ["Ga", 0.9969, 0.8312, 0.0557], ["Ga", 0.9997, 0.3335, 0.0558], ["N", 0.0, 0.5, 0.0701], ["N", 0.1667, 0.8333, 0.0701], ["N", 0.0, 0.0, 0.0701], ["N", 0.1667, 0.3333, 0.0701], ["N", 0.3333, 0.6667, 0.0701], ["N", 0.3333, 0.1667, 0.0701], ["N", 0.5, 0.5, 0.0701], ["N", 0.6667, 0.8333, 0.0701], ["N", 0.5, 0.0, 0.0701], ["N", 0.6667, 0.3333, 0.0701], ["N", 0.8333, 0.6667, 0.0701], ["N", 0.8333, 0.1667, 0.0701], ["Ga", 0.0, 0.5, 0.1125], ["Ga", 0.1667, 0.8333, 0.1125], ["Ga", 0.0, 0.0, 0.1125], ["Ga", 0.1667, 0.3333, 0.1125], ["Ga", 0.3333, 0.6667, 0.1125], ["Ga", 0.3333, 0.1667, 0.1125], ["Ga", 0.5, 0.5, 0.1125], ["Ga", 0.6667, 0.8333, 0.1125], ["Ga", 0.5, 0.0, 0.1125], ["Ga", 0.6667, 0.3333, 0.1125], ["Ga", 0.8333, 0.6667, 0.1125], ["Ga", 0.8333, 0.1667, 0.1125], ["N", 0.1667, 0.6667, 0.1263], ["N", 0.3333, 1.0, 0.1263], ["N", 0.1667, 0.1667, 0.1263], ["N", 0.3333, 0.5, 0.1263], ["N", 0.5, 0.8333, 0.1263], ["N", 0.5, 0.3333, 0.1263], ["N", 0.6667, 0.6667, 0.1263], ["N", 0.8333, 1.0, 0.1263], ["N", 0.6667, 0.1667, 0.1263], ["N", 0.8333, 0.5, 0.1263], ["N", 0.0, 0.8333, 0.1263], ["N", 1.0, 0.3333, 0.1263], ["Ga", 0.1667, 0.6667, 0.1687], ["Ga", 0.3333, 1.0, 0.1687], ["Ga", 0.1667, 0.1667, 0.1687], ["Ga", 0.3333, 0.5, 0.1687], ["Ga", 0.5, 0.8333, 0.1687], ["Ga", 0.5, 0.3333, 0.1687], ["Ga", 0.6667, 0.6667, 0.1687], ["Ga", 0.8333, 1.0, 0.1687], ["Ga", 0.6667, 0.1667, 0.1687], ["Ga", 0.8333, 0.5, 0.1687], ["Ga", 0.0, 0.8333, 0.1687], ["Ga", 1.0, 0.3333, 0.1687], ["N", 0.0, 0.5, 0.1826], ["N", 0.1667, 0.8333, 0.1826], ["N", 0.0, 0.0, 0.1826], ["N", 0.1667, 0.3333, 0.1826], ["N", 0.3333, 0.6667, 0.1826], ["N", 0.3333, 0.1667, 0.1826], ["N", 0.5, 0.5, 0.1826], ["N", 0.6667, 0.8333, 0.1826], ["N", 0.5, 0.0, 0.1826], ["N", 0.6667, 0.3333, 0.1826], ["N", 0.8333, 0.6667, 0.1826], ["N", 0.8333, 0.1667, 0.1826], ["Ga", 0.0, 0.5, 0.225], ["Ga", 0.1667, 0.8333, 0.225], ["Ga", 0.0, 0.0, 0.225], ["Ga", 0.1667, 0.3333, 0.225], ["Ga", 0.3333, 0.6667, 0.225], ["Ga", 0.3333, 0.1667, 0.225], ["Ga", 0.5, 0.5, 0.225], ["Ga", 0.6667, 0.8333, 0.225], ["Ga", 0.5, 0.0, 0.225], ["Ga", 0.6667, 0.3333, 0.225], ["Ga", 0.8333, 0.6667, 0.225], ["Ga", 0.8333, 0.1667, 0.225], ["N", 0.1667, 0.6667, 0.2388], ["N", 0.3333, 1.0, 0.2388], ["N", 0.1667, 0.1667, 0.2388], ["N", 0.3333, 0.5, 0.2388], ["N", 0.5, 0.8333, 0.2388], ["N", 0.5, 0.3333, 0.2388], ["N", 0.6667, 0.6667, 0.2388], ["N", 0.8333, 1.0, 0.2388], ["N", 0.6667, 0.1667, 0.2388], ["N", 0.8333, 0.5, 0.2388], ["N", 0.0, 0.8333, 0.2388], ["N", 1.0, 0.3333, 0.2388], ["H", 0.3333, 1.0, 0.2609], ["H", 0.1667, 0.1667, 0.2609], ["H", 0.3333, 0.5, 0.2609], ["H", 0.5, 0.8333, 0.2609], ["H", 0.6667, 0.6667, 0.2609], ["H", 0.6667, 0.1667, 0.2609], ["H", 0.8333, 0.5, 0.2609], ["H", 0.0, 0.8333, 0.2609], ["H", 1.0, 0.3333, 0.2609], ["Be", 0.1175, 0.2984, 0.6716], ["O", 0.555, 0.2529, 0.8247], ["O", 0.726, 0.045, 0.7515], ["O", 0.2685, 0.9715, 0.7757], ["B", 0.2127, 0.4778, 0.9442], ["N", 0.8726, 0.9502, 0.7307], ["O", 0.9713, 0.7302, 0.8597], ["O", 0.7578, 0.5476, 0.7448], ["Be", 0.7806, 0.2769, 0.7132], ["Be", 0.4971, 0.3717, 0.8953], ["O", 0.6996, 0.6494, 0.7833], ["O", 0.3813, 0.8398, 0.7478], ["Be", 0.8521, 0.6802, 0.7803], ["B", 0.0184, 0.3967, 0.7042], ["Be", 0.2833, 0.263, 0.7217], ["Be", 0.1334, 0.5613, 0.6648], ["Be", 0.1188, 0.8322, 0.7624], ["O", 0.1643, 0.3477, 0.9582], ["N", 0.7972, 0.3108, 0.7485], ["Be", 0.3898, 0.9728, 0.7584], ["O", 0.7019, 0.1096, 0.9113], ["B", 0.035, 0.6256, 0.7935], ["O", 0.2742, 0.6704, 0.6496], ["Be", 0.0448, 0.0147, 0.8983], ["N", 0.6898, 0.3362, 0.651], ["O", 0.6504, 0.6524, 0.8659], ["Be", 0.8612, 0.4304, 0.6638], ["Be", 0.5698, 0.5797, 0.8031], ["N", 0.6672, 0.5779, 0.9655], ["Be", 0.0102, 0.1078, 0.7191], ["N", 0.0892, 0.8464, 0.727], ["O", 0.1216, 0.4354, 0.6839], ["Be", 0.5163, 0.1936, 0.6612], ["Be", 0.7992, 0.4748, 0.8874], ["O", 0.6351, 0.7093, 0.9151], ["N", 0.5406, 0.5604, 0.7383], ["Be", 0.5032, 0.4357, 0.7105], ["O", 0.9334, 0.8936, 0.6817], ["O", 0.1719, 0.8908, 0.9624], ["O", 0.2218, 0.0085, 0.8234], ["O", 0.3709, 0.116, 0.9642], ["Be", 0.0224, 0.4239, 0.8989], ["O", 0.501, 0.1468, 0.697], ["N", 0.0119, 0.0298, 0.9602], ["B", 0.3126, 0.7158, 0.8854], ["B", 0.2644, 0.0246, 0.6593], ["N", 0.7764, 0.643, 0.6481], ["Be", 0.3974, 0.5288, 0.7577], ["O", 0.5952, 0.7656, 0.6463], ["O", 0.9195, 0.659, 0.6957], ["Be", 0.393, 0.2987, 0.764], ["O", 0.8128, 0.5019, 0.9228], ["O", 0.6115, 0.8117, 0.7367], ["Be", 0.3477, 0.7702, 0.9417], ["O", 0.2096, 0.4642, 0.8137], ["B", 0.9811, 0.8445, 0.8694], ["Be", 0.5228, 0.6233, 0.8902], ["Be", 0.6991, 0.4728, 0.9473], ["O", 0.2804, 0.5699, 0.7501], ["Be", 0.3106, 0.1243, 0.901], ["Be", 0.0376, 0.6367, 0.8563], ["B", 0.6336, 0.5378, 0.7602], ["B", 0.9297, 0.3148, 0.7531], ["O", 0.9006, 0.8532, 0.8921], ["Be", 0.8175, 0.1978, 0.9326], ["O", 0.9945, 0.5118, 0.6462], ["O", 0.344, 0.2061, 0.7927], ["Be", 0.5925, 0.2756, 0.8566], ["O", 0.7472, 0.9364, 0.685], ["O", 0.7172, 0.8488, 0.9635], ["Be", 0.5056, 0.3357, 0.8076], ["O", 0.8364, 0.1309, 0.9602], ["Be", 0.0607, 0.3783, 0.8078], ["O", 0.2213, 0.3406, 0.6462], ["N", 0.0218, 0.1426, 0.9098], ["O", 0.3213, 0.1369, 0.8679], ["Be", 0.1631, 0.001, 0.7134], ["B", 0.2162, 0.0493, 0.8507], ["O", 0.966, 0.5358, 0.9621], ["Be", 0.5973, 0.852, 0.6732], ["O", 0.6394, 0.4672, 0.6945], ["N", 0.9425, 0.4805, 0.8742], ["Be", 0.486, 0.843, 0.7258], ["Be", 0.1904, 0.4127, 0.7443], ["O", 0.3709, 0.1574, 0.6455], ["O", 0.3552, 0.371, 0.6952], ["O", 0.0486, 0.0384, 0.642], ["O", 0.5182, 0.1117, 0.7477], ["N", 0.003, 0.1452, 0.6845], ["O", 0.8993, 0.4013, 0.6958], ["O", 0.5488, 0.4083, 0.776], ["O", 0.1283, 0.6885, 0.771], ["Be", 0.3075, 0.4955, 0.894], ["O", 0.2207, 0.7069, 0.864], ["Be", 0.8938, 0.7394, 0.6704], ["B", 0.3317, 0.5818, 0.8063], ["B", 0.669, 0.1268, 0.8856], ["Be", 0.0665, 0.1808, 0.9431], ["Be", 0.7092, 0.1893, 0.6567], ["B", 0.8199, 0.8804, 0.7009], ["O", 0.2927, 0.3576, 0.7519], ["O", 0.9268, 0.3435, 0.8281], ["O", 0.4361, 0.5709, 0.7919], ["O", 0.3233, 0.779, 0.9106], ["O", 0.4273, 0.2553, 0.7321], ["N", 0.0312, 0.3424, 0.7314], ["B", 0.6222, 0.6967, 0.7273], ["Be", 0.2362, 0.6956, 0.8309], ["O", 0.6883, 0.1454, 0.7982], ["O", 0.7246, 0.7261, 0.7069], ["O", 0.1517, 0.704, 0.6928], ["N", 0.6385, 0.4241, 0.8741], ["Be", 0.6157, 0.1575, 0.8248], ["O", 0.1846, 0.475, 0.9152], ["Be", 0.8388, 0.246, 0.803], ["N", 0.2197, 0.8903, 0.6473], ["O", 0.8277, 0.1656, 0.6457], ["B", 0.9012, 0.4668, 0.9378], ["O", 0.723, 0.1503, 0.6921], ["Be", 0.5556, 0.0394, 0.6872], ["Be", 0.8476, 0.9925, 0.9565], ["O", 0.148, 0.1187, 0.7288], ["O", 0.4203, 0.456, 0.8965], ["Be", 0.8108, 0.4565, 0.76], ["O", 0.6378, 0.3195, 0.9593], ["O", 0.9183, 0.3589, 0.9271], ["Be", 0.111, 0.9761, 0.946], ["B", 0.4839, 0.1738, 0.725], ["B", 0.0027, 0.0321, 0.6687], ["O", 0.2334, 0.0502, 0.6854], ["Be", 0.7439, 0.7464, 0.8914], ["B", 0.7462, 0.9471, 0.7414], ["B", 0.3189, 0.9691, 0.9605], ["O", 0.5093, 0.4881, 0.6469], ["N", 0.4029, 0.9081, 0.9625], ["Be", 0.2651, 0.6947, 0.7578], ["N", 0.0225, 0.317, 0.8721], ["Be", 0.2439, 0.7819, 0.6653], ["O", 0.3528, 0.7108, 0.8123], ["O", 0.4486, 0.2417, 0.9153], ["Be", 0.3622, 0.3934, 0.6625], ["O", 0.893, 0.555, 0.7875], ["N", 0.6383, 0.1529, 0.8602], ["Be", 0.6325, 0.6487, 0.6501], ["O", 0.965, 0.2963, 0.7815], ["O", 0.5494, 0.0641, 0.6505], ["O", 0.1724, 0.0211, 0.9159], ["B", 0.2799, 0.0664, 0.797], ["O", 0.4963, 0.8787, 0.6933], ["B", 0.06, 0.7384, 0.706], ["Be", 0.6699, 0.7093, 0.9469], ["B", 0.0197, 0.2214, 0.8888], ["Be", 0.9705, 0.8821, 0.7444], ["Be", 0.4943, 0.2241, 0.9448], ["Be", 0.6661, 0.4737, 0.6612], ["Be", 0.7675, 0.5847, 0.7108], ["B", 0.6193, 0.5204, 0.8554], ["O", 0.388, 0.6448, 0.8807], ["Be", 0.6761, 0.1479, 0.7626], ["O", 0.2916, 0.609, 0.9578], ["O", 0.0795, 0.9863, 0.8633], ["O", 0.555, 0.483, 0.829], ["O", 0.977, 0.8235, 0.7747], ["B", 0.9518, 0.377, 0.8569], ["O", 0.0812, 0.6393, 0.8213], ["Be", 0.8345, 0.1023, 0.6772]]}, "definitions": "The barrier for holes is the channel's valence edge less the insulator's, and that for electrons is the insulator's conduction edge less the channel's. By our own rule, the glass's valence edge passes over one filled level for every 20 anions, which in oxides usually puts it 0.2 to 0.7 eV under the highest, and with nitrogen can put it further. Its conduction edge passes over up to as many empty levels that are spread over fewer than ten atoms.", "run_times": ["r²SCAN and HSE06 on the channel's crystal (4 atoms): 11 s on 16 vCPUs (Intel Xeon).", "melt, quench and vibrations of the glass with PET-MAD, 6 runs (151 atoms): 2,880 to 4,145 s each on 4 vCPUs (AMD EPYC).", "r²SCAN relaxation of the glass in the DFT code, 6 runs (151 atoms): 141 to 444 s each on 16 vCPUs (Intel Xeon).", "levels of the glass in the DFT code, once with HSE06 and twice with dielectric-dependent PBE0, 6 runs (151 atoms): 191 to 449 s each on 16 vCPUs (Intel Xeon).", "melt and quench of the insulator on the channel with PET-MAD, 10 runs (334 atoms): 776 to 3,225 s each on 16 vCPUs (AMD EPYC, Intel Xeon).", "r²SCAN relaxation of the stack in the DFT code, 10 runs (424 atoms): 281 to 1,135 s each on 16 vCPUs (Intel Xeon)."]}